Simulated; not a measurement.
{"formula": "Er3Cu4Si4", "space_group": "Immm", "property": "phonon spectrum", "method": {"name": "harmonic phonons by finite displacements in r²SCAN", "program": "Our DFT code for the forces and phonopy 4.13 for the interpolation, with our own scripts for the force constants and sums", "known_error": "In our tests on crystals that r²SCAN makes metals without moments, the entropy at 298 K was typically 2% from the measured one and at worst 13% too low (13 crystals), the highest optical frequency at Γ, without any longitudinal shift, typically 4% and at worst 14% (14), and the zone's boundary wasn't tested."}, "notes": ["The force constants are from frozen waves at 12 distinct wavevectors, on a superlattice that is at least 12 Å across.", "The electrons are smeared by 0.15 eV, which weakens any anomaly that comes from the Fermi surface.", "The sums over the modes are given whether or not the crystal survives to each temperature, and leave out anharmonicity, thermal expansion and the electrons' part.", "The sums also lack the part of the 4f electrons that are held in the core.", "The k-points can move a metal's low modes far: in our tests a denser mesh raised one by half in one metal, and made a large imaginary one real in another.", "An instability that the Fermi surface causes between the calculated wavevectors could be missed, as could a weak one to a uniform strain.", "The Debye temperature is that of a Debye spectrum with the same mean frequency, and can lie far from the usual one, which rests on the sound waves.", "The dispersion's lines are in the reciprocal axes of the conventional cell, and run from Γ up to the wave that doubles the primitive cell.", "Wavevectors q are in the reciprocal axes of the conventional cell.", "Our tests of these vibrations against measurement had no crystal with a partly filled 4f shell in the core.", "The remaining notes are on the crystal's structure and ground state.", "Er is calculated as trivalent, with its 4f electrons held in the core, so their moment and levels are left out. Its PAW file is pslibrary's, regenerated with an added f projector that was set by agreement with VASP."], "values": {"has_imaginary_modes": false, "highest_frequency_cm-1": 407, "optical_frequencies_at_gamma_cm-1": [43, 101, 102, 110, 115, 116, 116, 120, 129, 130, 133, 147, 147, 148, 148, 153, 216, 217, 220, 263, 274, 277, 283, 290, 304, 321, 323, 331, 341, 407], "frequencies_at_zone_boundary_cm-1": {"q = (0, 0, 1)": [53, 69, 70, 74, 97, 101, 106, 114, 114, 117, 122, 126, 127, 130, 131, 142, 148, 151, 154, 206, 218, 223, 258, 275, 276, 284, 295, 307, 317, 322, 329, 340, 407], "q = (1/2, 0, 1/2)": [63, 78, 98, 100, 103, 103, 109, 117, 117, 120, 127, 134, 141, 142, 144, 152, 155, 156, 157, 206, 214, 247, 248, 270, 291, 304, 309, 310, 325, 330, 349, 350, 399], "q = (0, 1/2, 1/2)": [70, 73, 85, 88, 99, 102, 102, 105, 107, 115, 117, 119, 123, 127, 140, 144, 151, 155, 160, 203, 206, 238, 240, 269, 272, 286, 296, 303, 319, 330, 331, 332, 400], "q = (1/2, 1/2, 0)": [80, 86, 88, 95, 99, 105, 106, 106, 110, 124, 130, 131, 132, 135, 138, 155, 160, 160, 175, 199, 200, 254, 254, 279, 297, 299, 310, 316, 325, 330, 349, 352, 400]}, "dispersion_cm-1": {"(ζ, 0, 0)": {"ζ = 0": [0, 0, 0, 43, 101, 103, 110, 115, 116, 117, 120, 129, 130, 133, 147, 147, 148, 148, 153, 216, 217, 220, 263, 274, 277, 283, 290, 304, 321, 323, 331, 341, 407], "ζ = 1/2": [68, 74, 97, 102, 102, 106, 109, 114, 117, 123, 128, 130, 141, 142, 144, 152, 155, 156, 157, 206, 213, 247, 248, 270, 295, 298, 310, 314, 324, 330, 349, 350, 400], "ζ = 1": [53, 69, 70, 74, 97, 101, 106, 114, 114, 117, 122, 126, 127, 130, 131, 142, 148, 151, 154, 206, 218, 223, 258, 275, 276, 284, 295, 307, 317, 322, 329, 340, 407]}, "(0, ζ, 0)": {"ζ = 0": [0, 0, 0, 43, 101, 103, 110, 115, 116, 117, 120, 129, 130, 133, 147, 147, 148, 148, 153, 216, 217, 220, 263, 274, 277, 283, 290, 304, 321, 323, 331, 341, 407], "ζ = 1/2": [68, 80, 82, 88, 92, 99, 104, 107, 111, 116, 117, 118, 124, 125, 140, 144, 151, 153, 161, 204, 206, 238, 240, 269, 272, 286, 298, 301, 319, 330, 331, 332, 400], "ζ = 1": [53, 69, 70, 74, 97, 101, 106, 114, 114, 117, 122, 126, 127, 130, 131, 142, 148, 151, 154, 206, 218, 223, 258, 275, 276, 284, 295, 307, 317, 322, 329, 340, 407]}, "(0, 0, ζ)": {"ζ = 0": [0, 0, 0, 43, 101, 103, 110, 115, 116, 117, 120, 129, 130, 133, 147, 147, 148, 148, 153, 216, 217, 220, 263, 274, 277, 283, 290, 304, 321, 323, 331, 341, 407], "ζ = 1/2": [36, 39, 56, 65, 94, 100, 108, 109, 113, 119, 125, 129, 129, 131, 141, 145, 148, 151, 152, 210, 218, 221, 261, 274, 277, 283, 290, 306, 319, 323, 330, 340, 406], "ζ = 1": [53, 69, 70, 74, 97, 101, 106, 114, 114, 117, 122, 126, 127, 130, 131, 142, 148, 151, 154, 206, 218, 223, 258, 275, 276, 284, 295, 307, 317, 322, 329, 340, 407]}}, "density_of_states": {"bin_width_cm-1": 25, "percent_of_modes": [0, 1, 5, 9, 20, 15, 9, 0, 6, 3, 5, 7, 8, 8, 0, 1, 2]}, "mean_frequency_cm-1": 192, "mean_frequency_by_element_cm-1": {"Er": 115, "Cu": 148, "Si": 293}, "debye_temperature_of_the_mean_frequency_K": 368, "widest_gap_cm-1": 47, "branch_groups": [{"branches": 19, "range_cm-1": [0, 175], "kinetic_energy_percent": {"Cu": 50, "Er": 46}}, {"branches": 13, "range_cm-1": [199, 352], "kinetic_energy_percent": {"Si": 78, "Cu": 20}}, {"branches": 1, "range_cm-1": [399, 407], "kinetic_energy_percent": {"Si": 99}}], "zero_point_energy_meV_per_atom": 35.7, "vibrational_free_energy_meV_per_atom": {"50 K": 35, "100 K": 32, "200 K": 15, "298 K": -13, "600 K": -139, "1000 K": -366}, "vibrational_entropy_J_per_K_mol_atoms": {"50 K": 2.8, "100 K": 10.0, "200 K": 22.4, "298 K": 31.2, "600 K": 47.8, "1000 K": 60.4}, "isochoric_heat_capacity_J_per_K_mol_atoms": {"50 K": 6.5, "100 K": 14.3, "200 K": 20.9, "298 K": 22.9, "600 K": 24.4, "1000 K": 24.7}, "isochoric_specific_heat_at_298_K_J_per_g_K": 0.29, "mean_on_site_force_constant_N_per_m": {"Er": 148, "Cu": 93, "Si": 150}, "rms_displacement_along_one_axis_at_298_K_Å": {"Er": 0.068, "Cu": 0.089, "Si": 0.073}, "rms_displacement_along_one_axis_at_0_K_Å": {"Er": 0.031, "Cu": 0.045, "Si": 0.048}, "rms_displacement_by_axis_at_298_K_Å": {"Er": {"a": 0.064, "b": 0.075, "c": 0.064}, "Cu": {"a": 0.09, "b": 0.078, "c": 0.098}, "Si": {"a": 0.068, "b": 0.08, "c": 0.071}}}, "structure": {"cell": {"a": 4.085, "b": 6.479, "c": 13.521}, "sites": [["Er", "2a", 0, 0, 0], ["Er", "4j", 0.5, 0, 0.3703], ["Cu", "8l", 0, 0.3091, 0.3307], ["Si", "4h", 0, 0.1853, 0.5], ["Si", "4i", 0, 0, 0.2161]], "relaxed_in": "r²SCAN", "starting_structure": "a calculated one from the Materials Project"}, "ground_state": {"method": "r²SCAN", "program": "our DFT code", "energy_above_hull_meV_per_atom": 0, "magnetic_order_without_4f_moments": "none"}, "notes_on_the_results": {"notes": ["The zone's boundary is listed only where a wave doubles the cell. The softest mode there has 70% of its kinetic energy on Er and 25% on Cu, and moves the atoms mostly along b. Er moves furthest."]}, "run_times": {"this_property": ["Our DFT code, r²SCAN single point, 110 runs: from 18 s (11 atoms, 576 k-points) to 12 min (44 atoms, 144 k-points) on 16 vCPUs (Intel Xeon), summing to 6.5 h.", "phonopy, phonon spectrum and thermal properties from given force constants (11 atoms): 2 s on 4 vCPUs (AMD EPYC).", "phonopy, phonon density of states from given force constants (11 atoms): 1 s on 4 vCPUs (AMD EPYC).", "phonopy, phonon dispersion from given force constants (11 atoms): 1 s on 4 vCPUs (AMD EPYC).", "Together these used 105 vCPU-hours."]}}